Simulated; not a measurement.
{"formula": "CuInO2", "space_group": "R-3m", "property": "relaxed structure and formation energy", "method": {"name": "r²SCAN", "program": "dft", "known_error": "On oxides and halides in our tests, it missed measured formation enthalpies by 0.07 eV per atom and volumes by 1% on average. Its competing phases and elements may have used one too. Put on one zero, their energies agreed within 0.13 meV per atom in nine of ten, but about one magnetic run in fifty ended in another state."}, "notes": ["A learned potential took the relaxation's first steps, and DFT finished it. No distortion of lower symmetry was looked for, except any that an order of spins or orbitals brings, so the crystal may be unstable against one.", "The hull is built from a list of measured and predicted phases of these elements, in the same method. Most of those were relaxed by a learned potential and then loosely by DFT, which in a few left the potential's cell as it was.", "In our tests the cohesive energies of 22 transition metals missed by 0.4 eV per atom on average, and a compound carries its elements' errors in proportion.", "The formation energy is relative to fcc Cu, tetragonal In and O₂ molecules.", "r²SCAN binds monovalent Cu in oxides too weakly against divalent Cu and the metal, by about 0.1 eV for each Cu atom in our test against measurement. So it makes Cu₂O unstable against CuO and Cu, though the real one is stable.", "r²SCAN puts Cu's and Ag's filled d levels too high, so such a compound's gap is typically 0.8 to 1.5 eV too narrow, and can close."], "caution": "Some of these results are doubtful; see the notes after them.", "values": {"formation_energy_eV_per_atom": -1.329, "energy_above_hull_meV_per_atom": 21, "cohesive_energy_eV_per_atom": 4.32, "band_gap_eV": 0.68, "gap_is_direct": false, "least_direct_gap_eV": 1.18, "density_g_per_cm3": 6.39, "volume_Å3_per_atom": 13.67, "magnetic_order": "none", "dimensions_of_bonding": 3, "is_polar": false, "nearest_neighbours_Å": {"Cu–O": 1.83, "In–O": 2.18}, "neighbours": {"Cu": "2 O at 1.83 Å (180° apart)", "In": "6 O at 2.18 Å [InO₆ octahedron, angles 81 to 99°]", "O": "1 Cu at 1.83 Å and 3 In at 2.18 Å"}, "shortest_distances_of_other_pairs_Å": {"Cu–Cu": 3.31, "In–In": 3.31, "Cu–In": 3.46}, "lowest_mixture_of_other_formulas": [{"formula": "In2O3", "space_group": "Ia-3", "share_of_atoms": 0.625, "formation_energy_eV_per_atom": -1.851, "structure_is_from": "the Materials Project"}, {"formula": "CuO", "space_group": "C2/c", "share_of_atoms": 0.25, "formation_energy_eV_per_atom": -0.771, "structure_is_from": "the Materials Project"}, {"formula": "Cu", "share_of_atoms": 0.125}], "energy_above_that_mixture_meV_per_atom": 21}, "measured": ["Measured at an unlisted temperature: a = 3.292 Å and c = 17.388 Å (Shimode et al., Journal of Solid State Chemistry 151, 16, 2000; COD 1521924). The relaxed volume is 0.5% larger. In the measured cell, the relaxed fractional coordinates put every atom within 0.01 Å of its measured place.", "The measured highest Raman-active phonon that isn't an LO mode is 678 cm⁻¹, by Raman scattering (quoted by Garg and Rao, Crystals, 2018).", "Measured: volume 13.60 Å³/atom (diffraction)."], "structure": {"cell": {"a": 3.307, "c": 17.318}, "sites": [["Cu", "3a", 0, 0, 0], ["In", "3b", 0, 0, 0.5], ["O", "6c", 0, 0, 0.1056]], "relaxed_in": "r²SCAN", "before_relaxation": {"source": "a measured one from the Crystallography Open Database", "space_group": "R-3m", "cell": {"a": 3.292, "c": 17.388}, "sites": [["Cu", "3a", 0, 0, 0], ["In", "3b", 0, 0, 0.5], ["O", "6c", 0, 0, 0.1061]]}}, "notes_on_the_results": {"notes": ["With a gap as narrow as this crystal's, r²SCAN can put the wrong valley lowest, as it does in Ge.", "Through its 6 O, In shares edges with 6 In. That count leaves out Cu.", "Another structure of this formula, one from the Materials Project in space group P6_3/mmc, is level with the crystal, and has nearly the same volume.", "The relaxed crystal is itself among the listed phases, one from the Materials Project, and the Materials Project or the COD lists a sample in its space group.", "No lower state came from starting with parallel or opposed spins.", "The band gap is indirect, from a point near k = (0.28, 0.37, 0.87) to Γ. The least direct gap lies at Γ. Here k is in the reciprocal axes of the conventional cell."]}, "run_times": {"relaxation_and_ground_state": ["r²SCAN single point, 4 runs: from 3 s (4 atoms, 256 k-points, light settings) to 5 s (8 atoms, 128 k-points, spin-polarised, light settings) on 4 vCPUs, summing to 16 s.", "r²SCAN relaxation (4 atoms, 432 k-points, 5 steps): 4 s on 4 vCPUs (AMD EPYC 9R45).", "r²SCAN single point with band energies, 2 runs (4 atoms, 500 k-points): 6 s (bands at 27 k-points) and 9 s (bands at 214 k-points) on 4 vCPUs (Intel Xeon).", "Together these used 2.3 vCPU-minutes."]}}